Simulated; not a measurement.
{"formula": "CoSn3Te", "space_group": "P2_1", "property": "magnetic moments under pressure", "method": {"name": "r²SCAN+rVV10, from cells of slightly less and more volume with the shape and atoms relaxed, at 0 K", "program": "dft", "known_error": "In our tests of r²SCAN on three strongly magnetic metals, the net moment's fall with pressure was within 12% of the measured one in two of them, but three times too small in YFe₂, and in 29 crystals whose d ln m/d ln V was 1 or more, another meta-GGA found no magnetic order in half, and typically differed by a factor of two in the rest."}, "notes": ["The values leave out spin–orbit coupling.", "The remaining notes are on the crystal's structure and ground state.", "r²SCAN puts the magnetic metals Cr, Fe and Co too low in energy beside many of their compounds, so this crystal's energy above the hull may be too high."], "caution": "The crystal's structure or ground state is in some doubt; see the notes after the results.", "values": {"log_moment_slope_with_log_volume": null, "hydrostatic_bulk_modulus_GPa": 64.0}, "structure": {"cell": {"a": 6.209, "b": 5.768, "c": 7.068, "beta": 106}, "sites": [["Co", "2a", 0.0122, 0, 0.2547], ["Sn", "2a", 0.1618, 0.6897, 0.5038], ["Sn", "2a", 0.1762, 0.7849, 0.0153], ["Sn", "2a", 0.3295, 0.2745, 0.8969], ["Te", "2a", 0.3382, 0.2796, 0.3246]], "relaxed_in": "r²SCAN+rVV10", "starting_structure": "a calculated one from the Alexandria database"}, "ground_state": {"method": "r²SCAN+rVV10", "program": "dft", "energy_above_hull_meV_per_atom": 94, "magnetic_order": "ferromagnetic", "kind_of_order_is_decided_in_this_method": false}, "notes_on_the_results": {"notes": ["With 2% less and more volume (steps of 0.02 in ln V), and the shape and atoms relaxed, in the same magnetic order, the pressure changes by +1.34 and −1.22 GPa, which is a bulk modulus of 64.0 GPa. Each 1% of volume changes a by 0.26%, b by 0.45% and c by 0.30%, and the angles too.", "The moments are too weak for a slope, at 0.029 μB per atom. From the squeezed cell to the stretched one, the integral of the spin density's size is 0.000, 0.029 and 0.050 μB per atom.", "The remaining notes are on the crystal's structure and ground state.", "The magnetic order is undecided, since the lowest states are too close to rank with confidence. DFT often gives a metal weak moments that the real one lacks, so this one's may not be real."]}, "run_times": {"this_property": ["r²SCAN+rVV10 relaxation in a fixed cell, 9 runs (10 atoms, 360 k-points, spin-polarised): from 2.2 min (4 steps) to 17 min (9 steps) on 16 vCPUs (Intel Xeon), summing to 60 min."]}}